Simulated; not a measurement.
{"formula": "Y2TaIr4Ge3", "space_group": "P-4m2", "property": "plasma frequency and Fermi velocity", "method": {"name": "r²SCAN", "program": "The DFT code and BoltzTraP2 26.3.1", "known_error": "In our tests on 28 metals, its plasma frequencies missed the measured ones by 13% in the median and were mostly too high, most of all in the magnets Fe and FeSn, at 1.7 and 2.6 times the measured."}, "notes": ["BoltzTraP2 interpolated the bands from 126 irreducible k-points. The sums over the Fermi surface are at 300 K, without spin–orbit coupling. The plasma frequency is Drude's, unscreened. All electrons are taken to have one mean free path λ, which isn't calculated. Correlations that make electrons heavier are left out."], "structure": {"cell": {"a": 4.119, "c": 10.688}, "sites": [["Y", "2g", 0, 0.5, 0.2665], ["Ta", "1a", 0, 0, 0], ["Ir", "1c", 0.5, 0.5, 0.5], ["Ir", "1d", 0, 0, 0.5], ["Ir", "2g", 0, 0.5, 0.8582], ["Ge", "1b", 0.5, 0.5, 0], ["Ge", "2g", 0, 0.5, 0.6297]], "relaxed_in": "r²SCAN", "starting_structure": "a calculated one from the Alexandria database"}, "values": {"plasma_frequency_eV": 2.36, "rms_fermi_velocity_1e5_m_per_s": 2.73, "resistivity_times_mean_free_path_1e-16_ohm_m2": 26.6, "lowest_plasma_frequency_eV": 1.42, "highest_plasma_frequency_eV": 2.71, "resistivity_times_mean_free_path_along_best_axis_1e-16_ohm_m2": 20.3, "resistivity_times_mean_free_path_along_worst_axis_1e-16_ohm_m2": 68.6}, "ground_state": {"method": "r²SCAN", "program": "dft", "energy_above_hull_meV_per_atom": 59, "magnetic_order": "none"}, "notes_on_the_results": {"notes": ["The plasma frequency is 2.71 eV in the ab plane and 1.42 along c, with a root mean square of 2.36. On their own k-mesh, these sums have 0.52 states per eV and atom at the Fermi level.", "The resistivity times λ is 20.3 × 10⁻¹⁶ Ω m² in the ab plane and 68.6 along c, with a harmonic mean of 26.6."]}, "run_times": {"this_property": ["r²SCAN single point with band energies (10 atoms, 256 k-points, bands at 50 k-points): 27 s on 4 vCPUs (AMD EPYC).", "r²SCAN single point with band energies, 2 runs (10 atoms, 256 k-points): 13 s (bands at 126 k-points) and 27 s (bands at 320 k-points) on 16 vCPUs (AMD EPYC).", "BoltzTraP2, band interpolation and Boltzmann transport, 2 runs (10 atoms, 6 bands): 3 s (50 irreducible k-points) and 3 s (126 irreducible k-points) on 4 vCPUs (Intel Xeon).", "Together these used 13 vCPU-minutes."]}}